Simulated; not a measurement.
{"formula": "NdRuSi3", "space_group": "I4mm", "property": "orbital make-up of the electronic states", "method": {"name": "r²SCAN, with Löwdin's projections of the states", "program": "our DFT code", "known_error": "In our tests on 61 crystals, our DFT code and VASP agreed within 0.05 eV on a centre and 1 point on a share nine times in ten, but another choice of orbitals often changes a share by 10 to 60% of itself, and typically moves a centre by 0.1 eV, or by 0.3 for an early metal's d and 0.7 for a metal's p."}, "notes": ["Our DFT code projects the states on free atoms' orbitals, made orthogonal by Löwdin's method, and our own script averages over energy, so counts and shares are approximate.", "A shell's centre is the mean energy of the middle 80% of its filled states, over all its element's atoms, and its marks are the means around their 10% and 90% points. Its count includes its share of the bonds, so a formally empty shell has one too.", "Energies are from the Fermi level, and states are counted down to −12 eV, or −17 for Nd 5d and Si 3p. A shell may have gaps between its marks, so its centre is a mean and needn't be a level. Weight in a distant band can pull a mark far out, and the centre too.", "Densities of states are of both spins, and are converged to about 5%, except beside narrow peaks and in dips. Those at the Fermi level are averaged over about 0.1 eV, so beside a steep edge they take in its tail.", "The rest of the states lies in shells that aren't named, such as most elements' outer s, or in no orbital, as between the atoms. Most metals' empty p shells aren't projected on, so their neighbours' counts and shares take in part of that weight.", "The d shell of Nd is wide enough to take in part of the neighbours' states, so its weight in the filled states and at the Fermi level can be too high.", "The remaining notes are on the crystal's structure and ground state.", "Nd is calculated as trivalent, with its 4f electrons held in the core, so their moment and levels are left out. Its PAW file is pslibrary's, regenerated with an added f projector that was set by agreement with VASP."], "values": {"filled_shells": {"Nd 5d": {"electrons_per_atom": 2.3, "centre_eV": -2.95, "lower_mark_eV": -8.1, "upper_mark_eV": -0.6}, "Ru 4d": {"electrons_per_atom": 7.6, "centre_eV": -2.81, "lower_mark_eV": -5.3, "upper_mark_eV": -1.0}, "Si 3p": {"electrons_per_atom": 2.6, "centre_eV": -3.66, "lower_mark_eV": -8.1, "upper_mark_eV": -1.0}}, "states_at_the_fermi_level_per_eV_per_atom": 0.34, "mean_states_per_eV_per_atom_in_ranges_from_the_fermi_level": {"−1.5 to 0 eV": 0.49, "−0.3 to 0 eV": 0.34, "0 to 0.3 eV": 0.3, "0 to 1.5 eV": 0.3}, "shares_at_the_fermi_level_percent": {"Si 3p": 35, "Ru 4d": 29, "Nd 5d": 17, "the rest": 19}, "states_at_the_fermi_level_per_eV_per_atom_of_its_element": {"Nd 5d": 0.28, "Ru 4d": 0.49, "Si 3p": 0.2}}, "structure": {"cell": {"a": 4.214, "c": 9.935}, "sites": [["Nd", "2a", 0, 0, 0], ["Ru", "2a", 0, 0, 0.3427], ["Si", "2a", 0, 0, 0.5784], ["Si", "4b", 0, 0.5, 0.2376]], "relaxed_in": "r²SCAN", "starting_structure": "a calculated one from the Materials Project"}, "ground_state": {"method": "r²SCAN", "program": "our DFT code", "energy_above_hull_meV_per_atom": 14, "magnetic_order_without_4f_moments": "none"}, "notes_on_the_results": {"notes": ["Within 1.5 eV of the Fermi level the density of states, per eV and atom and averaged over about 0.1 eV, is highest (0.83) at −0.95 eV. It stays above half of that from −2.83 to −0.68 eV, which reaches beyond those 1.5 eV. Within 1.5 eV of the Fermi level it is lowest (0.26) at +1.35 eV."]}, "run_times": {"this_property": ["Our DFT code, r²SCAN single point with density of states (5 atoms, 9×9×9 k-mesh, 17×17×17 k-mesh for the density of states): 51 s on 4 vCPUs (AMD EPYC)."]}}